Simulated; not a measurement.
{"formula": "V5MnRu4", "space_group": "P4/mmm", "property": "Mössbauer parameters", "of": {"nucleus": "99Ru"}, "method": {"name": "r²SCAN", "program": "dft", "known_error": "In our tests its isomer shifts missed 11 measured ones by 0.06 mm/s on average, of a range of 1.9."}, "notes": ["The parameters are for atoms at rest. Velocities are for the γ ray of 89.4 keV. The coupling is eQVzz, for the excited level's tabulated quadrupole moment Q of +231 mb (Stone, IAEA, INDC(NDS)-0833, 2021). A site's number counts its element's sites in the structure's order.", "The hyperfine field rests on the calculated magnetic order, leaves out its orbital and dipolar parts, which can be as large, and isn't given as a value. In our tests on two oxides, with parallel spins, it was 0.9 and 2.9 times the measured one.", "The isomer shift is against Ru metal, from the density at the nucleus by a straight line that is fitted to the measured shifts of 11 sites. Four of those are complex ions, which we calculated in salts of our own choice. We haven't compared this nucleus's calculated couplings with measured ones.", "The gradients are those of the magnetic state, whose order, uneven filling of the orbitals or slight distortion can give a site a gradient or an asymmetry that the structure's symmetry forbids.", "The remaining notes are on the crystal's structure and ground state.", "r²SCAN can give a metal moments that are too large, or that the real one lacks, and can choose the wrong order."], "values": {"sites": {"Ru1": {"isomer_shift_mm_per_s": 0.07, "quadrupole_coupling_mm_per_s": 0.0, "Vzz_1e21_V_per_m2": -0.056, "asymmetry": 0, "Vzz_axis": "along c", "contact_hyperfine_field_T": null}, "Ru2": {"isomer_shift_mm_per_s": 0.08, "quadrupole_coupling_mm_per_s": 0.05, "Vzz_1e21_V_per_m2": 0.67, "asymmetry": 0, "Vzz_axis": "along c", "contact_hyperfine_field_T": null}}, "mean_isomer_shift_mm_per_s": 0.08}, "structure": {"cell": {"a": 2.99, "c": 14.945}, "sites": [["V", "1a", 0, 0, 0], ["V", "2g", 0, 0, 0.2017], ["V", "2g", 0, 0, 0.4036], ["Mn", "1d", 0.5, 0.5, 0.5], ["Ru", "2h", 0.5, 0.5, 0.0998], ["Ru", "2h", 0.5, 0.5, 0.3003]], "relaxed_in": "r²SCAN", "starting_structure": "a calculated one from the Alexandria database"}, "ground_state": {"method": "r²SCAN", "program": "dft", "energy_above_hull_meV_per_atom": 55, "magnetic_order": "ferrimagnetic"}, "notes_on_the_results": {"notes": ["At Ru1 the calculation gives a contact hyperfine field of −3.7 T, counted as positive along the crystal's net spin moment.", "At Ru2 the calculation gives a contact hyperfine field of −2.0 T, counted as positive along the crystal's net spin moment.", "By Löwdin's projections, Ru1's d orbitals hold 7.36 electrons, and dxy + dx²−y² − (dxz + dyz)/2 − dz² is 0.00, with z along the axis of Vzz; Ru2's d orbitals hold 7.37 electrons, and dxy + dx²−y² − (dxz + dyz)/2 − dz² is 0.00, with z along the axis of Vzz. These counts move charge from anions to cations, so they compare only between sites with like neighbours, and to about 0.03 electron. A positive imbalance makes Vzz more positive, but uneven p orbitals, which aren't counted, often outweigh it."]}, "run_times": {"this_property": ["r²SCAN single point with electric field gradients, 2 runs (10 atoms, spin-polarised): 47 s (1,350 k-points) and 93 s (2,888 k-points) on 16 vCPUs (AMD EPYC).", "r²SCAN single point (10 atoms, 676 k-points, spin-polarised): 1.7 min on 4 vCPUs (AMD EPYC).", "Together these used 44 vCPU-minutes."]}}